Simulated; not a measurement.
{"formula": "BiOF", "space_group": "P4/nmm", "property": "phonon spectrum", "method": {"name": "harmonic phonons by finite displacements in r²SCAN", "program": "Our DFT code for the forces and phonopy 4.13 for the interpolation, with our own scripts for the force constants and sums", "known_error": "In our tests of r²SCAN, 11 of 136 crystals with a measured structure had an imaginary mode, and in 7 crystals whose lowest mode was at 20i to 73i cm⁻¹, VASP's lay within 9 cm⁻¹ of it."}, "notes": ["The force constants are from frozen waves at 10 distinct wavevectors, on a superlattice that is at least 14 Å across.", "The LO–TO splitting is from Born charges and ε∞ found by perturbation theory in our DFT code with r²SCAN.", "The optical frequencies at Γ are without the shift of the longitudinal modes.", "The zone's boundary is listed only where a wave doubles the cell.", "The dispersion's lines are in the reciprocal axes of the conventional cell, and run from Γ up to the wave that doubles the primitive cell. A point with * is interpolated, which is least sure for the lowest branches, and can make a real mode imaginary. At ζ = 0 the longitudinal modes have their shift for that direction.", "A negative frequency is an imaginary one.", "The vibrations are calculated without spin–orbit coupling, which can shift them with such heavy atoms.", "The remaining notes are on the crystal's structure and ground state.", "With spin–orbit coupling a gap in r²SCAN is usually too narrow, so it needn't be nearer the real one than the gap without."], "caution": "Some of these results are doubtful; see the notes after them.", "values": {"has_imaginary_modes": true, "most_imaginary_frequency_cm-1": -54, "most_imaginary_at": "M", "highest_frequency_cm-1": 585, "optical_frequencies_at_gamma_cm-1": [-17, -17, 40, 40, 132, 132, 157, 169, 234, 336, 336, 430, 516, 516, 536], "highest_longitudinal_frequency_at_gamma_cm-1": 585, "frequencies_at_zone_boundary_cm-1": {"M": [-54, -54, 88, 88, 102, 102, 128, 128, 184, 184, 217, 217, 280, 280, 329, 329, 579, 579], "A": [-29, -29, 28, 28, 114, 114, 154, 154, 175, 175, 186, 186, 280, 280, 333, 333, 576, 576], "Z": [-15, -15, 39, 39, 48, 48, 70, 109, 109, 157, 231, 313, 339, 339, 430, 515, 515, 585], "X": [57, 57, 65, 65, 124, 124, 126, 126, 151, 151, 205, 205, 433, 433, 452, 452, 507, 507], "R": [59, 59, 66, 66, 114, 114, 119, 119, 178, 178, 196, 196, 427, 427, 452, 452, 506, 506]}, "dispersion_cm-1": {"(ζ, 0, 0)": {"ζ = 0": [-17, 0, 0, 0, 40, 40, 132, 132, 157, 169, 194, 234, 336, 430, 508, 516, 516, 536], "ζ = 1/8*": [18, 20, 34, 48, 49, 60, 132, 134, 162, 165, 187, 233, 349, 427, 504, 506, 512, 536], "ζ = 1/4*": [37, 47, 58, 69, 82, 86, 135, 139, 153, 172, 175, 228, 381, 421, 479, 499, 501, 531], "ζ = 3/8*": [50, 59, 60, 90, 97, 100, 139, 142, 145, 155, 190, 218, 418, 422, 452, 479, 500, 519], "ζ = 1/2": [57, 57, 65, 65, 124, 124, 126, 126, 151, 151, 205, 205, 433, 433, 452, 452, 507, 507]}, "(ζ, ζ, 0)": {"ζ = 0": [-17, 0, 0, 0, 40, 40, 132, 132, 157, 169, 194, 234, 336, 430, 508, 516, 516, 536], "ζ = 1/8*": [-30, 28, 42, 57, 62, 72, 123, 140, 163, 166, 193, 232, 327, 421, 497, 498, 522, 540], "ζ = 1/4": [-42, 59, 69, 76, 76, 79, 108, 152, 158, 183, 186, 229, 297, 398, 437, 445, 546, 554], "ζ = 3/8*": [-50, -34, 66, 79, 84, 112, 128, 135, 177, 183, 202, 222, 278, 342, 358, 372, 568, 571], "ζ = 1/2": [-54, -54, 88, 88, 102, 102, 128, 128, 184, 184, 217, 217, 280, 280, 329, 329, 579, 579]}, "(0, 0, ζ)": {"ζ = 0": [-17, -17, 0, 0, 0, 40, 40, 132, 132, 169, 234, 310, 336, 336, 430, 516, 516, 585], "ζ = 1/8*": [-20, -20, 4, 4, 25, 48, 48, 127, 127, 167, 234, 310, 336, 336, 430, 516, 516, 585], "ζ = 1/4*": [-8, -8, 10, 10, 47, 58, 58, 116, 116, 163, 233, 312, 337, 337, 430, 516, 516, 585], "ζ = 3/8*": [-9, -9, 29, 29, 56, 56, 64, 109, 109, 159, 231, 312, 339, 339, 430, 516, 516, 585], "ζ = 1/2": [-15, -15, 39, 39, 48, 48, 70, 109, 109, 157, 231, 313, 339, 339, 430, 515, 515, 585]}}, "density_of_states": {"bin_width_cm-1": 40, "percent_of_modes": [6, 14, 12, 13, 12, 6, 0, 2, 3, 4, 7, 4, 5, 6, 3], "percent_imaginary": 3.3}, "mean_frequency_cm-1": null, "zero_point_energy_meV_per_atom": null, "vibrational_entropy_J_per_K_mol_atoms": null, "isochoric_heat_capacity_J_per_K_mol_atoms": null}, "structure": {"origin_choice": 2, "cell": {"a": 3.741, "c": 6.217}, "sites": [["Bi", "2c", 0.25, 0.25, 0.2077], ["O", "2a", 0.75, 0.25, 0], ["F", "2c", 0.25, 0.25, 0.6531]], "relaxed_in": "r²SCAN", "starting_structure": "a measured one from the Crystallography Open Database"}, "ground_state": {"method": "r²SCAN", "program": "our DFT code", "energy_above_hull_meV_per_atom": 0, "magnetic_order": "none"}, "repeats": [{"of": "harmonic phonons", "report": ["Where the record gives no value, any figure that this repeat has for it isn't a value either.", "VASP repeated the harmonic phonons with r²SCAN, on our DFT code's structure, at all its wavevectors. The Born charges and ε∞ are our DFT code's.", "Stability of the harmonic phonons in r²SCAN: there are imaginary modes at 6 of the 10 wavevectors that were calculated. The lowest mode is 54i cm⁻¹ at M. It has 56% of its kinetic energy on F and 44% on Bi, and moves the atoms mostly perpendicular to c. F moves furthest. So the crystal would distort at 0 K, unless zero-point motion prevents it. Heat can make such a structure stable, which harmonic phonons can't show.", "At Γ the optical modes are at 3 (×2), 42 (×2), 132 (×2), 158, 169, 235, 338 (×2), 432, 518 (×2) and 538 cm⁻¹. That is without the field of a longitudinal wave, with which the highest is 586 cm⁻¹. No mode elsewhere is higher.", "On the zone's boundary, where a wave doubles the cell, the lowest mode at each point is 54i cm⁻¹ at M, 24i cm⁻¹ at A, 10i cm⁻¹ at Z, 58 cm⁻¹ at X and 60 cm⁻¹ at R.", "The following don't count as values, since they need every mode to be real. With every imaginary mode, which is 2.9% of all, taken as a real one of the same size, the sums over the zone give a mean frequency of 227 cm⁻¹, a zero-point energy of 42.2 meV per atom, and at 298 K an entropy of 33.3 and a heat capacity of 21.8 J/(K·mol of atoms).", "For this check both codes moved the atoms by about 0.025 Å, and not the first run's 0.003, so our test by energy that the electrons kept their state is looser. VASP's energy at rest isn't tested, since the codes' energies can't be compared.", "VASP repeated the forces on our DFT code's structure. VASP finds a mode of 54i cm⁻¹ at M, so it gives no value that needs every mode to be real."], "run_times": {"this_calculation": ["Our DFT code, r²SCAN single point, 19 runs: from 16 s (6 atoms, 256 k-points) to 32 s (12 atoms, 128 k-points) on 4 vCPUs (AMD EPYC), summing to 7.8 min.", "Our DFT code, r²SCAN single point, 17 runs (24 atoms, 64 k-points): 14 to 22 s each on 16 vCPUs (AMD EPYC), summing to 4.8 min.", "phonopy, phonon spectrum and thermal properties from given force constants (6 atoms): 2 s on 4 vCPUs (Intel Xeon)."]}}], "notes_on_the_results": {"notes": ["There are imaginary modes at 7 of the 10 wavevectors that were calculated. The lowest calculated mode is 54i cm⁻¹ at M. It has 56% of its kinetic energy on F and 44% on Bi, and moves the atoms mostly perpendicular to c. F moves furthest. So the crystal would distort at 0 K, unless zero-point motion prevents it. Heat can make such a structure stable, which harmonic phonons can't show.", "The sums over the modes don't count as values, since they need every mode to be real. With every imaginary mode, which is 3.3% of all, taken as a real one of the same size, the sums over the zone give a mean frequency of 226 cm⁻¹, a zero-point energy of 42.1 meV per atom, and at 298 K an entropy of 33.5 and a heat capacity of 21.8 J/(K·mol of atoms).", "The remaining notes are on the crystal's structure and ground state.", "Without spin–orbit coupling, a wide gap in r²SCAN of an oxide of Bi is typically within about 10% of the measured edge of absorption."]}, "run_times": {"this_property": ["Our DFT code, r²SCAN single point, 20 runs: from 7 s (6 atoms, 256 k-points) to 49 s (12 atoms, 128 k-points) on 4 vCPUs (AMD EPYC), summing to 8.5 min.", "Our DFT code, r²SCAN single point, 17 runs (24 atoms, 64 k-points): 14 to 27 s each on 16 vCPUs (AMD EPYC), summing to 5.9 min.", "Our DFT code, r²SCAN DFPT permittivity and Born charges with their ground state (6 atoms, 100 k-points, further k-points of its own for the field's response): 9 s on 4 vCPUs (AMD EPYC).", "phonopy, phonon spectrum and thermal properties from given force constants (6 atoms): 1 s on 4 vCPUs (Intel Xeon).", "phonopy, phonon density of states from given force constants (6 atoms): 1 s on 4 vCPUs (Intel Xeon).", "phonopy, phonon dispersion from given force constants (6 atoms): 1 s on 4 vCPUs (Intel Xeon).", "Together these used 2.2 vCPU-hours."]}}